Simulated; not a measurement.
{"formula": "LaRh3Si2", "space_group": "P6/mmm", "property": "Seebeck coefficient against doping and temperature", "of": {"carriers": "electrons"}, "method": {"name": "Boltzmann equation at a constant relaxation time, on r²SCAN's bands with spin–orbit coupling", "program": "The DFT code and BoltzTraP2 26.3.1", "known_error": "In our tests on six undoped semimetals at 300 K, it had the wrong sign in four, and missed the measured coefficients by 9 to 177 μV/K. In later tests with the DFT code on ScAs and WSi₂, whose bands overlap by over 1 eV, it had the right signs, and missed their small coefficients by up to 7 μV/K. Our only test on a doped crystal whose bands overlap by over 0.1 eV in r²SCAN was Cu₃SbSe₄, which is really a semiconductor, and there it missed measured coefficients by up to 340 μV/K."}, "notes": ["Each mass is that of one parabolic band with as many electrons and the same conductivity or Seebeck coefficient. Those are of the electrons alone, and count the undoped crystal's own among them.", "The values without an axis are for grains of all orientations side by side.", "While one sign of carrier conducts, the coefficient depends on how the relaxation time changes with energy, and not on its length. The second set of values has scattering in proportion to the density of states, which in doped crystals missed measurements by more, nearly always falling short, and sometimes had the wrong sign. Among undoped semimetals it had the measured sign in CoSi, NbP, NbAs, TaAs and ScAs, but on r²SCAN's bands not in Fe₂VAl.", "Doping only moves the Fermi level in the static crystal's bands, which is crude at 10²¹ per cm³. Phonon drag and polarons are left out, and whether the crystal can be so doped or so heated isn't calculated.", "The remaining notes are on the crystal's structure and ground state.", "A real form can lie above another if it is made at high pressure or temperature. DFT can also misrank two forms, as r²SCAN puts rutile above anatase, and hcp Co above bcc."], "caution": "Some of these results are doubtful; see the notes after them.", "values": {"net_doping_per_cm3": [1e+18, 1e+19, 1e+20, 1e+21], "seebeck_coefficient_microvolt_per_K": {"300 K": [1, 1, 1, -2], "600 K": [0, 0, 0, -3], "900 K": [-2, -2, -3, -5]}, "seebeck_coefficient_with_scattering_by_density_of_states_microvolt_per_K": {"300 K": [-10, -10, -10, -6], "600 K": [-17, -17, -17, -11], "900 K": [-21, -21, -20, -12]}, "seebeck_coefficient_by_axis_microvolt_per_K": {"a": {"300 K": [-3, -3, -3, -5], "600 K": [-9, -9, -9, -10], "900 K": [-16, -16, -16, -17]}, "c": {"300 K": [3, 3, 2, -1], "600 K": [3, 3, 2, -1], "900 K": [2, 2, 2, -1]}}, "conductivity_over_relaxation_time_1e18_per_ohm_m_s": {"300 K": [460, 460, 460, 460], "600 K": [470, 470, 470, 470], "900 K": [470, 470, 470, 480]}, "conductivity_over_relaxation_time_by_axis_1e18_per_ohm_m_s": {"a": {"300 K": [160, 160, 160, 170], "600 K": [160, 160, 160, 170], "900 K": [160, 160, 160, 170]}, "c": {"300 K": [1100, 1100, 1100, 1100], "600 K": [1100, 1100, 1100, 1100], "900 K": [1100, 1100, 1100, 1100]}}, "undoped_seebeck_coefficient_microvolt_per_K": {"300 K": 1, "600 K": 0, "900 K": -2}, "undoped_seebeck_coefficient_with_scattering_by_density_of_states_microvolt_per_K": {"300 K": -10, "600 K": -17, "900 K": -21}, "undoped_seebeck_coefficient_by_axis_microvolt_per_K": {"a": {"300 K": -3, "600 K": -9, "900 K": -16}, "c": {"300 K": 3, "600 K": 3, "900 K": 2}}, "undoped_conductivity_over_relaxation_time_1e18_per_ohm_m_s": {"300 K": 460, "600 K": 470, "900 K": 470}, "undoped_conductivity_over_relaxation_time_by_axis_1e18_per_ohm_m_s": {"a": {"300 K": 160, "600 K": 160, "900 K": 160}, "c": {"300 K": 1100, "600 K": 1100, "900 K": 1100}}, "undoped_carriers_of_each_sign_per_cm3": {"300 K": 8.1e+21, "600 K": 8.1e+21, "900 K": 8.2e+21}, "fermi_level_above_the_conduction_band_bottom_eV": {"300 K": [1.32, 1.32, 1.33, 1.4], "600 K": [1.33, 1.33, 1.34, 1.4], "900 K": [1.34, 1.34, 1.34, 1.41]}, "conductivity_mass_in_electron_masses": {"300 K": [0.92, 0.92, 0.92, 0.92], "600 K": [0.92, 0.92, 0.92, 0.92], "900 K": [0.92, 0.92, 0.92, 0.92]}, "seebeck_mass_in_electron_masses": {"300 K": [0.89, 0.9, 0.91, 0.81], "600 K": [0.87, 0.87, 0.87, 0.87], "900 K": [0.85, 0.85, 0.85, 0.87]}, "highest_power_factor_over_relaxation_time_1e10_W_per_m_K2_s": {"300 K": 0.24, "600 K": 0.49, "900 K": 1.1}, "doping_at_that_power_factor_per_cm3": {"300 K": 1e+21, "600 K": 1e+21, "900 K": 1e+21}, "seebeck_coefficient_at_that_power_factor_microvolt_per_K": {"300 K": -2, "600 K": -3, "900 K": -5}, "overlap_of_these_bands_eV": 2.5}, "structure": {"cell": {"a": 5.625, "c": 3.635}, "sites": [["La", "1a", 0, 0, 0], ["Rh", "3g", 0.5, 0, 0.5], ["Si", "2c", "1/3", "2/3", 0]], "relaxed_in": "r²SCAN", "starting_structure": "a calculated one from the Materials Project"}, "ground_state": {"method": "r²SCAN", "program": "dft", "energy_above_hull_meV_per_atom": 44, "magnetic_order": "none"}, "notes_on_the_results": {"notes": ["The undoped crystal's own electrons and holes change the coefficient by 10 μV/K or more up to 10²¹ per cm³ at 300 K, up to 10²¹ at 600 K and up to 10²¹ at 900 K, and the second set's often at heavier doping and lower temperature too. Those values, of which some even have their sign reversed, hang on the overlap, and on giving electrons and holes the same relaxation time.", "The bands have an overlap of 2.50 eV, against an overlap of 2.46 eV without spin–orbit coupling. A narrow gap or an overlap can change much with the method, and these results with it. r²SCAN puts empty f bands too low and filled ones too high, so these results would be unreliable if the narrow f bands of La lay near a band edge, which this calculation doesn't tell.", "Within 0.3 eV of their bottom, the conduction bands have minima at a point near k = (0.35, 0.01, 0.5) (6 valleys). Here k is in the reciprocal axes of the conventional cell. Valleys with a barrier of under 15 meV between them count as one.", "BoltzTraP2 interpolated the bands from 787 k-points that symmetry leaves distinct, and misses further points in and around the overlap by about 9 meV.", "If the real crystal has a gap, even HSE06 may leave it too narrow or closed, since the structure was relaxed without one, which can move the bonds that set it.", "The undoped values hang on the overlap, and the coefficient above all on the assumption that electrons and holes have the same relaxation time. At 300 K the two sets disagree even in its sign, so the bands alone don't settle it.", "The highest power factor is sought among the dopings of 10¹⁷ to 10²¹ per cm³ that give the coefficient the carriers' own sign, and leave the Fermi level within 0.5 eV of the overlap. At 300, 600 and 900 K it is still rising at one of those limits. At 300, 600 and 900 K its coefficient is under 100 μV/K in size, so the carriers' own conduction of heat would leave a poor thermoelectric.", "The remaining notes are on the crystal's structure and ground state.", "The crystal lies 44 meV per atom above another structure of this formula, one from the Materials Project in space group Imma."]}, "run_times": {"this_property": ["r²SCAN+SOC single point with band energies, 4 runs (6 atoms, 768 k-points): from 11 s (bands at 48 k-points) to 24 s (bands at 263 k-points) on 16 vCPUs, summing to 74 s.", "BoltzTraP2, band interpolation and Boltzmann transport (6 atoms, 15 bands, 787 irreducible k-points): 45 s on 4 vCPUs (Intel Xeon).", "BoltzTraP2, band interpolation and search for valleys (6 atoms, 15 bands, 787 irreducible k-points): 35 s on 4 vCPUs (Intel Xeon).", "Together these used 25 vCPU-minutes."]}}